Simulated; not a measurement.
{"material": "Al₃Sc(111) on GaPO₄(01−12) (berlinite structure)", "family": "metal films on ceramics with which they would react", "design": {"metal": "Al3Sc(111)", "substrate": "GaPO4(01-12)"}, "interface": "Al₃Sc(111) on GaPO₄(01−12) (berlinite structure)", "metal_structure": "L1₂", "model": "A clean film on a clean face, at 0 K. It is strained to a common cell with at least six of its atoms to a layer, and never to a smaller one or a multiple of that, even where the two lattices match, so it usually meets the face at many different sites. The work of adhesion is the work to part them, or twice the metal's surface energy if that is less. The contact angle follows from it by the Young–Dupré equation.", "method": "r²SCAN+rVV10 with PAW at 450 eV, in the DFT code. The learned potential PET-MAD searched for the face's reconstruction and the film's placing, and DFT relaxed the lowest that it found, with the ceramic's lower half held and the film's outer layers rigid. There is no dipole correction. Each material's crystal and surface energy, and an insulator's band edges, were calculated once beforehand, and aren't among this design's timed runs.", "check_against_measurements": {"summary": "This method failed its check. On 45 pairs that would react, changes in the work of adhesion were 1.3 J/m² from those of liquid drops, mostly read at second hand, where 0.45 was allowed and predicting none gives 0.94. Under half of the large changes had the right sign. The drops' works were divided by 0.78, for temperature. A real drop lies on the products of its reaction, while this film lies on the unreacted crystal. The angle was not scored, and the height and any barrier are unchecked.", "properties": {}}, "known_limit": "The work to part is the strained film's, while the metal's surface energy is the unstrained one. The contact angle, the cap on the work of adhesion and any interface energy therefore mix the two, and may be biased where the strain changes the film's area by over 5%, as it does in this cell. The size of that bias wasn't calculated.", "warnings": ["The film is perfectly ordered, and none of its elements is let gather at a face. Its contact angle is only formal."], "caution": "Some of these results are doubtful; see the notes after them.", "work_of_adhesion_J_per_m2": 1.14, "work_to_part_J_per_m2": 1.14, "work_to_part_before_sides_relax_J_per_m2": 2.64, "work_to_part_by_PET_MAD_J_per_m2": 1.11, "given_back_as_sides_relax_J_per_m2": {"film": 0.12, "ceramic": 1.38}, "contact_angle_degrees": 104, "metal_surface_energy_J_per_m2": 1.5, "ceramic_surface_energy_mean_of_both_faces_J_per_m2": 1.03, "first_layer_above_highest_ceramic_atom_angstrom": 1.18, "first_layer_to_nearest_ceramic_atom": {"Al–O": {"least_angstrom": 1.83, "mean_angstrom": 2.66, "film_atoms": 15, "film_atoms_near_the_least": 6, "near_means_within_angstrom": 0.35}, "Al–Ga": {"least_angstrom": 2.69, "mean_angstrom": 3.62, "film_atoms": 15, "film_atoms_near_the_least": 5, "near_means_within_angstrom": 0.35}, "Al–P": {"least_angstrom": 3.18, "mean_angstrom": 3.58, "film_atoms": 15, "film_atoms_near_the_least": 6, "near_means_within_angstrom": 0.35}, "Sc–O": {"least_angstrom": 2.2, "mean_angstrom": 2.65, "film_atoms": 5, "film_atoms_near_the_least": 3, "near_means_within_angstrom": 0.35}, "Sc–Ga": {"least_angstrom": 2.84, "mean_angstrom": 3.29, "film_atoms": 5, "film_atoms_near_the_least": 3, "near_means_within_angstrom": 0.35}, "Sc–P": {"least_angstrom": 3.4, "mean_angstrom": 3.69, "film_atoms": 5, "film_atoms_near_the_least": 3, "near_means_within_angstrom": 0.35}}, "in_the_top_angstrom_of_a_cell_of_the_bare_face": "5 O", "area_angstrom2": 134.3, "film_principal_strains": [-0.0303, -0.0393], "angle_as_laid_between_film_shortest_in_plane_bond_and_face_shortest_repeat_degrees": 29.8, "k_mesh": [3, 2, 1], "electron_barrier_with_HSE06_edges_eV": 1.79, "ceramic_HSE06_gap_on_its_mesh_eV": 6.73, "barrier_range_over_the_middle_atoms_eV": 1.56, "barrier_definition": "The bulk's HSE06 conduction edge, lined up on the electrostatic potential at the slab's middle atoms, less the slab's r²SCAN+rVV10 Fermi level. The range is the span of those atoms' line-ups. That span is between single sites of a thin, relaxed slab, and isn't the mean's error. In 173 test designs the innermost atoms alone moved the mean by at most about 0.25 eV.", "bulk_HSE06_and_r2SCAN_edges_seconds_on_16_CPUs": 39, "crystals": ["GaPO₄ is indexed in P3121, with a = 4.845 Å, c = 11.027 Å, as DFT relaxed it. It started from the Crystallography Open Database's entry 1518035, which PET-MAD relaxed first.", "Al₃Sc is indexed in Pm-3m, with a = 4.079 Å, as DFT relaxed it. It started from the Materials Project's entry mp-2121, which PET-MAD relaxed first."], "structure_relaxed_by_PET_MAD": {"cell_angstrom": [[-9.69, 0.0, 0.0], [-4.845, -13.857, 0.0], [0.0, 0.0, 29.102]], "elements": ["O", "O", "O", "O", "O", "O", "O", "O", "Ga", "Ga", "P", "P", "O", "O", "O", "O", "Ga", "Ga", "P", "P", "O", "O", "O", "O", "P", "P", "Ga", "Ga", "O", "O", "O", "O", "O", "O", "O", "O", "O", "O", "O", "O", "O", "O", "O", "O", "Ga", "Ga", "P", "P", "O", "O", "O", "O", "Ga", "Ga", "P", "P", "O", "O", "O", "O", "P", "P", "Ga", "Ga", "O", "O", "O", "O", "O", "O", "O", "O", "O", "O", "O", "O", "O", "O", "O", "O", "Ga", "Ga", "P", "P", "O", "O", "O", "O", "Ga", "Ga", "P", "P", "O", "O", "O", "O", "P", "P", "Ga", "Ga", "O", "O", "O", "O", "O", "O", "O", "O", "Al", "Al", "Al", "Al", "Al", "Al", "Al", "Al", "Al", "Al", "Al", "Al", "Al", "Al", "Al", "Sc", "Sc", "Sc", "Sc", "Sc", "Al", "Al", "Al", "Al", "Al", "Al", "Al", "Al", "Al", "Al", "Al", "Al", "Al", "Al", "Al", "Sc", "Sc", "Sc", "Sc", "Sc", "Al", "Al", "Al", "Al", "Al", "Al", "Al", "Al", "Al", "Al", "Al", "Al", "Al", "Al", "Al", "Sc", "Sc", "Sc", "Sc", "Sc", "Al", "Al", "Al", "Al", "Al", "Al", "Al", "Al", "Al", "Al", "Al", "Al", "Al", "Al", "Al", "Sc", "Sc", "Sc", "Sc", "Sc"], "positions_angstrom": [[-6.267, -1.222, 5.5], [-1.422, -1.222, 5.5], [-7.199, -8.478, 5.709], [-12.044, -8.478, 5.709], [-6.339, -6.122, 6.13], [-11.184, -6.122, 6.13], [-8.979, -12.791, 6.092], [-13.824, -12.791, 6.092], [-6.093, -9.765, 6.609], [-10.938, -9.765, 6.609], [-7.11, -2.23, 6.325], [-2.265, -2.23, 6.325], [-7.501, -3.582, 5.687], [-2.656, -3.582, 5.687], [-6.986, -11.351, 6.592], [-11.831, -11.351, 6.592], [-4.95, -0.488, 6.599], [-9.795, -0.488, 6.599], [-6.881, -7.408, 6.788], [-11.726, -7.408, 6.788], [-6.114, -2.76, 7.419], [-1.269, -2.76, 7.419], [-9.23, -10.346, 6.568], [-4.385, -10.346, 6.568], [-8.465, -11.621, 6.932], [-13.31, -11.621, 6.932], [-6.434, -4.553, 7.031], [-11.279, -4.553, 7.031], [-8.344, -1.556, 6.93], [-3.499, -1.556, 6.93], [-5.805, -8.182, 7.597], [-10.65, -8.182, 7.597], [-8.067, -6.995, 7.692], [-3.222, -6.995, 7.692], [-6.002, -0.012, 8.04], [-1.157, -0.012, 8.04], [-8.584, -11.942, 8.437], [-13.429, -11.942, 8.437], [-5.961, -5.197, 8.71], [-10.806, -5.197, 8.71], [-9.041, -3.606, 9.437], [-4.196, -3.606, 9.437], [-6.501, -10.238, 9.442], [-11.346, -10.238, 9.442], [-8.364, -7.384, 9.5], [-3.519, -7.384, 9.5], [-5.938, -0.452, 9.506], [-1.093, -0.452, 9.506], [-6.674, -1.775, 9.761], [-1.829, -1.775, 9.761], [-9.314, -8.895, 9.894], [-4.469, -8.895, 9.894], [-7.497, -11.7, 9.899], [-12.342, -11.7, 9.899], [-5.082, -4.771, 9.899], [-9.927, -4.771, 9.899], [-9.314, -0.648, 9.904], [-4.469, -0.648, 9.904], [-6.726, -7.777, 10.223], [-11.552, -7.8, 10.189], [-5.964, -9.088, 10.293], [-10.763, -9.105, 10.349], [-8.357, -2.147, 10.322], [-3.512, -2.15, 10.29], [-6.525, -13.174, 10.366], [-11.399, -13.181, 10.367], [-9.053, -5.946, 10.371], [-4.194, -5.934, 10.351], [-5.972, -4.385, 11.098], [-10.836, -4.364, 11.077], [-8.301, -11.331, 11.525], [-13.297, -11.282, 11.472], [-5.958, -9.557, 11.772], [-10.866, -9.567, 11.817], [-8.29, -2.526, 12.152], [-3.383, -2.754, 12.045], [-6.328, -1.144, 12.965], [-1.758, -1.141, 13.094], [-8.9, -7.846, 13.051], [-3.738, -7.808, 12.174], [-5.872, -4.946, 12.81], [-10.78, -4.928, 12.786], [-8.274, -11.842, 12.962], [-13.12, -11.96, 12.927], [-9.05, -13.151, 13.094], [-14.002, -13.179, 13.066], [-6.821, -6.444, 13.33], [-11.623, -6.484, 13.294], [-4.229, -9.552, 12.314], [-10.291, -9.148, 13.628], [-7.333, -2.232, 13.313], [-2.652, -2.356, 13.325], [-6.852, -12.015, 13.544], [-11.658, -12.202, 13.17], [-9.032, -5.28, 13.192], [-4.224, -5.578, 13.347], [-8.327, -6.573, 13.605], [-3.418, -6.884, 13.362], [-5.883, -13.565, 14.105], [-10.608, -13.542, 14.056], [-8.947, -10.732, 13.867], [-3.936, -10.701, 13.741], [-6.582, -3.537, 13.749], [-1.755, -3.566, 13.843], [-8.128, -1.781, 14.577], [-3.693, -2.205, 14.432], [-8.426, -6.565, 15.201], [-3.691, -7.784, 14.574], [-4.178, -7.735, 16.353], [-9.018, -4.955, 16.462], [-4.195, -2.211, 16.2], [-13.842, -13.253, 16.503], [-9.024, -10.61, 15.791], [-4.175, -5.065, 16.52], [-8.984, -2.306, 16.159], [-9.004, -13.389, 16.42], [-4.174, -10.594, 16.36], [-9.025, -7.923, 16.463], [-11.424, -6.368, 16.582], [-6.56, -3.669, 16.48], [-1.728, -0.874, 16.479], [-11.487, -11.938, 16.379], [-6.624, -9.239, 16.452], [-6.626, -6.439, 16.552], [-1.759, -3.631, 16.343], [-6.627, -0.848, 16.53], [-6.596, -11.999, 16.441], [-11.435, -9.164, 16.38], [-7.383, -7.825, 18.836], [-2.531, -5.01, 18.84], [-7.384, -2.268, 18.815], [-7.376, -13.334, 18.836], [-12.225, -10.558, 18.806], [-7.378, -5.007, 18.853], [-2.526, -2.25, 18.803], [-12.22, -13.309, 18.862], [-7.376, -10.567, 18.82], [-2.534, -7.783, 18.82], [-4.956, -6.397, 18.87], [-9.818, -3.623, 18.846], [-4.946, -0.857, 18.836], [-4.945, -11.932, 18.833], [-9.821, -9.2, 18.851], [-9.774, -6.41, 18.895], [-4.949, -3.615, 18.906], [-0.086, -0.856, 18.837], [-9.8, -11.945, 18.803], [-4.947, -9.167, 18.868], [-5.765, -5.018, 21.247], [-0.92, -2.246, 21.247], [-10.61, -13.332, 21.247], [-5.765, -10.561, 21.247], [-10.61, -7.789, 21.247], [-5.765, -7.789, 21.247], [-10.61, -5.018, 21.247], [-5.765, -2.246, 21.247], [-5.765, -13.332, 21.247], [-10.61, -10.561, 21.247], [-8.187, -6.404, 21.247], [-3.342, -3.632, 21.247], [-8.187, -0.861, 21.247], [-8.187, -11.946, 21.247], [-3.342, -9.175, 21.247], [-3.342, -6.404, 21.247], [-8.187, -3.632, 21.247], [-3.342, -0.861, 21.247], [-13.032, -11.946, 21.247], [-8.187, -9.175, 21.247], [-4.15, -7.789, 23.602], [-8.995, -5.018, 23.602], [-4.15, -2.246, 23.602], [-13.84, -13.332, 23.602], [-8.995, -10.561, 23.602], [-4.15, -5.018, 23.602], [-8.995, -2.246, 23.602], [-8.995, -13.332, 23.602], [-4.15, -10.561, 23.602], [-8.995, -7.789, 23.602], [-11.417, -6.404, 23.602], [-6.572, -3.632, 23.602], [-1.727, -0.861, 23.602], [-11.417, -11.946, 23.602], [-6.572, -9.175, 23.602], [-6.572, -6.404, 23.602], [-1.727, -3.632, 23.602], [-6.572, -0.861, 23.602], [-6.572, -11.946, 23.602], [-11.417, -9.175, 23.602]]}, "structure_relaxed_by_DFT": {"cell_angstrom": [[-9.69, 0.0, 0.0], [-4.845, -13.857, 0.0], [0.0, 0.0, 29.102]], "elements": ["O", "O", "O", "O", "O", "O", "O", "O", "Ga", "Ga", "P", "P", "O", "O", "O", "O", "Ga", "Ga", "P", "P", "O", "O", "O", "O", "P", "P", "Ga", "Ga", "O", "O", "O", "O", "O", "O", "O", "O", "O", "O", "O", "O", "O", "O", "O", "O", "Ga", "Ga", "P", "P", "O", "O", "O", "O", "Ga", "Ga", "P", "P", "O", "O", "O", "O", "P", "P", "Ga", "Ga", "O", "O", "O", "O", "O", "O", "O", "O", "O", "O", "O", "O", "O", "O", "O", "O", "Ga", "Ga", "P", "P", "O", "O", "O", "O", "Ga", "Ga", "P", "P", "O", "O", "O", "O", "P", "P", "Ga", "Ga", "O", "O", "O", "O", "O", "O", "O", "O", "Al", "Al", "Al", "Al", "Al", "Al", "Al", "Al", "Al", "Al", "Al", "Al", "Al", "Al", "Al", "Sc", "Sc", "Sc", "Sc", "Sc", "Al", "Al", "Al", "Al", "Al", "Al", "Al", "Al", "Al", "Al", "Al", "Al", "Al", "Al", "Al", "Sc", "Sc", "Sc", "Sc", "Sc", "Al", "Al", "Al", "Al", "Al", "Al", "Al", "Al", "Al", "Al", "Al", "Al", "Al", "Al", "Al", "Sc", "Sc", "Sc", "Sc", "Sc", "Al", "Al", "Al", "Al", "Al", "Al", "Al", "Al", "Al", "Al", "Al", "Al", "Al", "Al", "Al", "Sc", "Sc", "Sc", "Sc", "Sc"], "positions_angstrom": [[-6.267, -1.222, 5.5], [-1.422, -1.222, 5.5], [-7.199, -8.478, 5.709], [-12.044, -8.478, 5.709], [-6.339, -6.122, 6.13], [-11.184, -6.122, 6.13], [-8.979, -12.791, 6.092], [-13.824, -12.791, 6.092], [-6.093, -9.765, 6.609], [-10.938, -9.765, 6.609], [-7.11, -2.23, 6.325], [-2.265, -2.23, 6.325], [-7.501, -3.582, 5.687], [-2.656, -3.582, 5.687], [-6.986, -11.351, 6.592], [-11.831, -11.351, 6.592], [-4.95, -0.488, 6.599], [-9.795, -0.488, 6.599], [-6.881, -7.408, 6.788], [-11.726, -7.408, 6.788], [-6.114, -2.76, 7.419], [-1.269, -2.76, 7.419], [-9.23, -10.346, 6.568], [-4.385, -10.346, 6.568], [-8.465, -11.621, 6.932], [-13.31, -11.621, 6.932], [-6.434, -4.553, 7.031], [-11.279, -4.553, 7.031], [-8.344, -1.556, 6.93], [-3.499, -1.556, 6.93], [-5.805, -8.182, 7.597], [-10.65, -8.182, 7.597], [-8.067, -6.995, 7.692], [-3.222, -6.995, 7.692], [-6.002, -0.012, 8.04], [-1.157, -0.012, 8.04], [-8.584, -11.942, 8.437], [-13.429, -11.942, 8.437], [-5.961, -5.197, 8.71], [-10.806, -5.197, 8.71], [-9.041, -3.606, 9.437], [-4.196, -3.606, 9.437], [-6.501, -10.238, 9.442], [-11.346, -10.238, 9.442], [-8.364, -7.384, 9.5], [-3.519, -7.384, 9.5], [-5.938, -0.452, 9.506], [-1.093, -0.452, 9.506], [-6.674, -1.775, 9.761], [-1.829, -1.775, 9.761], [-9.314, -8.895, 9.894], [-4.469, -8.895, 9.894], [-7.497, -11.7, 9.899], [-12.342, -11.7, 9.899], [-5.082, -4.771, 9.899], [-9.927, -4.771, 9.899], [-9.314, -0.648, 9.904], [-4.469, -0.648, 9.904], [-6.724, -7.783, 10.197], [-11.543, -7.792, 10.148], [-5.955, -9.092, 10.306], [-10.768, -9.103, 10.357], [-8.36, -2.149, 10.359], [-3.515, -2.154, 10.312], [-6.526, -13.169, 10.346], [-11.396, -13.176, 10.343], [-9.033, -5.94, 10.34], [-4.178, -5.929, 10.322], [-5.981, -4.401, 11.083], [-10.826, -4.382, 11.08], [-8.301, -11.295, 11.493], [-13.337, -11.304, 11.426], [-5.95, -9.554, 11.775], [-10.895, -9.559, 11.808], [-8.35, -2.488, 12.172], [-3.412, -2.824, 12.006], [-6.331, -1.146, 12.891], [-1.819, -1.165, 13.003], [-8.948, -7.85, 13.047], [-3.754, -7.838, 12.136], [-5.893, -4.952, 12.818], [-10.807, -4.914, 12.826], [-8.285, -11.833, 12.934], [-13.169, -12.027, 12.874], [-9.078, -13.135, 12.996], [-14.057, -13.241, 12.976], [-6.868, -6.456, 13.206], [-11.645, -6.499, 13.216], [-4.231, -9.573, 12.366], [-10.366, -9.142, 13.667], [-7.334, -2.21, 13.302], [-2.714, -2.363, 13.293], [-6.862, -12.048, 13.484], [-11.706, -12.264, 13.085], [-9.059, -5.281, 13.187], [-4.237, -5.594, 13.272], [-8.35, -6.584, 13.575], [-3.435, -6.9, 13.319], [-5.921, -13.622, 14.085], [-10.593, -13.554, 14.027], [-8.952, -10.74, 13.847], [-3.995, -10.792, 13.708], [-6.61, -3.531, 13.693], [-1.828, -3.56, 13.842], [-8.068, -1.743, 14.593], [-3.8, -2.169, 14.333], [-8.373, -6.569, 15.175], [-3.716, -7.799, 14.526], [-4.184, -7.72, 16.306], [-9.003, -4.943, 16.42], [-4.202, -2.223, 16.114], [-13.82, -13.241, 16.474], [-8.974, -10.614, 15.786], [-4.156, -5.063, 16.479], [-8.999, -2.307, 16.134], [-8.98, -13.398, 16.396], [-4.146, -10.613, 16.36], [-9.006, -7.937, 16.435], [-11.391, -6.377, 16.533], [-6.543, -3.674, 16.481], [-1.708, -0.9, 16.439], [-11.473, -11.921, 16.337], [-6.585, -9.247, 16.393], [-6.617, -6.442, 16.493], [-1.728, -3.654, 16.358], [-6.622, -0.85, 16.472], [-6.576, -12.007, 16.406], [-11.413, -9.171, 16.366], [-7.369, -7.839, 18.793], [-2.51, -5.023, 18.822], [-7.357, -2.266, 18.78], [-7.354, -13.338, 18.809], [-12.211, -10.57, 18.797], [-7.359, -4.998, 18.82], [-2.504, -2.243, 18.792], [-12.203, -13.304, 18.842], [-7.351, -10.563, 18.78], [-2.515, -7.772, 18.791], [-4.93, -6.393, 18.834], [-9.793, -3.628, 18.83], [-4.93, -0.853, 18.803], [-4.914, -11.934, 18.814], [-9.806, -9.188, 18.842], [-9.755, -6.411, 18.86], [-4.913, -3.615, 18.873], [-0.061, -0.866, 18.78], [-9.777, -11.938, 18.745], [-4.921, -9.164, 18.829], [-5.743, -5.019, 21.218], [-0.898, -2.247, 21.218], [-10.588, -13.333, 21.218], [-5.743, -10.562, 21.218], [-10.588, -7.79, 21.218], [-5.743, -7.79, 21.218], [-10.588, -5.019, 21.218], [-5.743, -2.247, 21.218], [-5.743, -13.333, 21.218], [-10.588, -10.562, 21.218], [-8.166, -6.404, 21.218], [-3.321, -3.633, 21.218], [-8.166, -0.862, 21.218], [-8.166, -11.947, 21.218], [-3.321, -9.176, 21.218], [-3.321, -6.404, 21.218], [-8.166, -3.633, 21.218], [-3.321, -0.862, 21.218], [-13.01, -11.947, 21.218], [-8.166, -9.176, 21.218], [-4.128, -7.79, 23.573], [-8.973, -5.019, 23.573], [-4.128, -2.247, 23.573], [-13.818, -13.333, 23.573], [-8.973, -10.562, 23.573], [-4.128, -5.019, 23.573], [-8.973, -2.247, 23.573], [-8.973, -13.333, 23.573], [-4.128, -10.562, 23.573], [-8.973, -7.79, 23.573], [-11.395, -6.404, 23.573], [-6.55, -3.633, 23.573], [-1.706, -0.862, 23.573], [-11.395, -11.947, 23.573], [-6.55, -9.176, 23.573], [-6.55, -6.404, 23.573], [-1.706, -3.633, 23.573], [-6.55, -0.862, 23.573], [-6.55, -11.947, 23.573], [-11.395, -9.176, 23.573]]}, "notes_on_the_results": {"warnings": ["The ceramic's top, from which the height is taken, is at its highest O, and 0.82 Å above the bare face's. Of the atoms in its outer 1 Å, 7 of 11 O have risen by 0.10 to 0.82 Å, 3 of 3 Ga have risen by 0.68 to 0.94 Å, 1 of 1 P has risen by 0.26 Å and 2 of 11 O have sunk by 0.26 to 0.27 Å. The rest have kept their heights within 0.1 Å.", "Relaxed from where they part, the two sides would give 1.20 J/m². The work to part is less, since a side lies lower when it's relaxed as it was first made.", "By PET-MAD's energies of known phases, these two would react, by 1.02 eV an atom. This is their contact before any new phase has grown."]}, "run_times": ["search of a film's placings with PET-MAD (188 atoms): 311 s on 16 vCPUs (AMD EPYC).", "r²SCAN+rVV10 relaxation of a slab, 6 runs (80 to 188 atoms): 77 to 1,870 s each on 16 vCPUs (Intel Xeon).", "r²SCAN+rVV10 levels of a slab (188 atoms): 72 s on 16 vCPUs (AMD EPYC)."]}